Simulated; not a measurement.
{"formula": "BaPd2P", "space_group": "Cmmm", "property": "relaxed structure and formation energy", "method": {"name": "r²SCAN", "program": "dft", "known_error": "On compounds other than oxides and halides in our tests, it missed measured formation enthalpies by 0.06 eV per atom and volumes by 1.6% on average. Its competing phases and elements may have used any of our builds. Put on one zero, their energies agreed within 0.13 meV per atom in nine of ten, but about one magnetic run in fifty ended in another state."}, "notes": ["A learned potential took the relaxation's first steps, and DFT finished it. No distortion of lower symmetry was looked for, except any that an order of spins or orbitals brings, so the crystal may be unstable against one.", "The hull is built from a list of measured and predicted phases of these elements, in the same method. Most of those were relaxed by a learned potential and then loosely by DFT, which in a few left the potential's cell as it was.", "In our tests the cohesive energies of 22 transition metals missed by 0.4 eV per atom on average, and a compound carries its elements' errors in proportion.", "The states at the Fermi level are averaged over about 0.1 eV.", "A label such as Pd1 counts that element's sites, in the structure's order.", "The formation energy is relative to bcc Ba, fcc Pd (ferromagnetic in r²SCAN, unlike the real metal; the moments lower that metal by about 10 meV per Pd atom) and black P (measured enthalpies usually start from red P or else from white P, which lies higher).", "Our list of phases has no other structure of this formula, so none was compared."], "structure": {"cell": {"a": 4.275, "b": 18.247, "c": 4.369}, "sites": [["Ba", "4i", 0, 0.3557, 0], ["Pd", "2a", 0, 0, 0], ["Pd", "2c", 0.5, 0, 0.5], ["Pd", "4j", 0, 0.2029, 0.5], ["P", "4j", 0, 0.0708, 0.5]], "relaxed_in": "r²SCAN", "before_relaxation": {"source": "a calculated one from the Alexandria database", "space_group": "Cmmm", "cell": {"a": 4.333, "b": 18.24, "c": 4.413}, "sites": [["Ba", "4i", 0, 0.3562, 0], ["Pd", "2a", 0, 0, 0], ["Pd", "2c", 0.5, 0, 0.5], ["Pd", "4j", 0, 0.2032, 0.5], ["P", "4j", 0, 0.071, 0.5]]}}, "values": {"formation_energy_eV_per_atom": -0.838, "energy_above_hull_meV_per_atom": 101, "cohesive_energy_eV_per_atom": 4.24, "band_gap_eV": 0.0, "states_at_fermi_level_per_eV_per_atom": 0.27, "unenhanced_sommerfeld_coefficient_mJ_per_K2_per_mol_of_atoms": 0.65, "density_g_per_cm3": 7.43, "volume_Å3_per_atom": 21.3, "magnetic_order": "none", "dimensions_of_bonding": 3, "is_polar": false, "nearest_neighbours_Å": {"Pd–P": 2.41, "Ba–Pd": 3.24}, "neighbours": {"Ba": "10 Pd at 3.24 to 3.54 Å and 4 P at 3.34 Å", "Pd1": "4 P at 2.54 Å, 4 Pd at 3.06 Å and 4 Ba at 3.39 Å", "Pd2": "4 P at 2.50 Å, 4 Pd at 3.06 Å and 4 Ba at 3.42 Å", "Pd3": "1 P at 2.41 Å, 2 Pd at 2.74 Å and 6 Ba (4 at 3.24 and 2 at 3.54 Å)", "P": "5 Pd (1 at 2.41, 2 at 2.50 and 2 at 2.54 Å), 1 P at 2.58 Å and 4 Ba at 3.34 Å"}, "lowest_mixture_of_other_formulas": [{"formula": "BaPd3P", "space_group": "I4_1md", "share_of_atoms": 0.625, "formation_energy_eV_per_atom": -0.837, "structure_is_from": "OQMD"}, {"formula": "BaPdP", "space_group": "P2_1/c", "share_of_atoms": 0.375, "formation_energy_eV_per_atom": -1.107, "structure_is_from": "the Materials Project"}], "energy_above_that_mixture_meV_per_atom": 101}, "notes_on_the_results": {"notes": ["Through its 4 P, Ba shares edges with 4 Ba and 4 Pd, and corners with 4 Ba (Ba–P–Ba 133°) and 12 Pd. Through their 4 P, Pd1 and Pd2 each share edges with 4 Ba and 6 Pd, and corners with 8 Ba and 4 Pd (Pd–P–Pd 121°). Through its 1 P, Pd3 shares corners with 4 Ba and 4 Pd (Pd–P–Pd 121°).", "No lower state came from starting with parallel spins.", "Its electrons could fill whole bands, but these overlap the next by at least 1.57 eV."]}, "run_times": {"relaxation_and_ground_state": ["The learned potential PET-MAD, first guess at the structure, which DFT may not use (8 atoms): 11 s on 4 vCPUs (Intel Xeon).", "r²SCAN single point, 5 runs (8 atoms): from 8 s (216 k-points, light settings) to 18 s (540 k-points) on 4 vCPUs (AMD EPYC), summing to 60 s.", "r²SCAN relaxation (8 atoms, 280 k-points, 5 steps): 18 s on 16 vCPUs (Intel Xeon).", "r²SCAN single point with band energies (8 atoms, 270 k-points, bands at 238 k-points): 8 s on 16 vCPUs (Intel Xeon).", "Together these used 12 vCPU-minutes."]}}